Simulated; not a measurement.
{"formula": "Ag2ZnSiS4", "space_group": "Pmn2_1", "property": "Bader charges", "method": {"name": "r²SCAN, with Bader's analysis of the density", "program": "our DFT code", "known_error": "In our tests on over 100 crystals, our DFT code's and VASP's mean charges of an element differed by 0.01 e in the median, and by about 0.3 e at most, in perchlorates, where our DFT code's match a calculation with all the electrons."}, "notes": ["A Bader charge is not an oxidation state: in a salt it's usually smaller, and in an alloy it also counts how the atoms share the space.", "Our own script averages the atoms' charges, and gives any maximum of the density on a bond between two like atoms of a non-metal or metalloid to those atoms.", "The remaining notes are on the crystal's structure and ground state.", "r²SCAN puts Cu's and Ag's filled d levels too high, so such a compound's gap is typically 0.6 to 1.1 eV too narrow, and can close."], "structure": {"cell": {"a": 7.321, "b": 7.045, "c": 6.444}, "sites": [["Ag", "4b", 0.2395, 0.1662, 0], ["Zn", "2a", 0, 0.3614, 0.4809], ["Si", "2a", 0, 0.6637, 0.9849], ["S", "2a", 0, 0.3909, 0.8452], ["S", "2a", 0, 0.6522, 0.3152], ["S", "4b", 0.2387, 0.8196, 0.8904]], "relaxed_in": "r²SCAN", "starting_structure": "a calculated one from the Open Quantum Materials Database"}, "values": {"mean_charges_e": {"Ag": 0.45, "Zn": 0.99, "Si": 2.68, "S": -1.14}, "mean_basin_volumes_Å3": {"Ag": 21.5, "Zn": 13.2, "Si": 5.9, "S": 26.0}}, "ground_state": {"method": "r²SCAN", "program": "our DFT code", "energy_above_hull_meV_per_atom": 14, "magnetic_order": "none"}, "notes_on_the_results": {"notes": ["The remaining notes are on the crystal's structure and ground state.", "The crystal lies 14 meV per atom above another structure of this formula, one from the Materials Project in space group Pc."]}, "run_times": {"this_property": ["Our DFT code, r²SCAN single point with Bader charges (16 atoms, 120 k-points): 26 s on 4 vCPUs (AMD EPYC)."]}}